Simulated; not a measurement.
{"formula": "Pr8B7Cl7", "space_group": "P-1", "property": "orbital make-up of the electronic states", "method": {"name": "r²SCAN, with Löwdin's projections of the states", "program": "our DFT code", "known_error": "In our tests on 61 crystals, our DFT code and VASP agreed within 0.05 eV on a centre and 1 point on a share nine times in ten, but another choice of orbitals often changes a share by 10 to 60% of itself, and typically moves a centre by 0.1 eV, or by 0.3 for an early metal's d and 0.7 for a metal's p."}, "notes": ["Our DFT code projects the states on free atoms' orbitals, made orthogonal by Löwdin's method, and our own script averages over energy, so counts and shares are approximate.", "A shell's centre is the mean energy of the middle 80% of its filled states, over all its element's atoms, and its marks are the means around their 10% and 90% points. Its count includes its share of the bonds, so a formally empty shell has one too.", "Energies are from the Fermi level, and states are counted down to −17 eV. A shell may have gaps between its marks, so its centre is a mean and needn't be a level. Weight in a distant band can pull a mark far out, and the centre too.", "Densities of states are of both spins, and are converged to about 5%, except beside narrow peaks and in dips. Those at the Fermi level are averaged over about 0.1 eV, so beside a steep edge they take in its tail.", "The rest of the states lies in shells that aren't named, such as most elements' outer s, or in no orbital, as between the atoms. Most metals' empty p shells aren't projected on, so their neighbours' counts and shares take in part of that weight.", "The d shell of Pr is wide enough to take in part of the neighbours' states, so its weight in the filled states and at the Fermi level can be too high.", "The remaining notes are on the crystal's structure and ground state.", "Pr is calculated as trivalent, with its 4f electrons held in the core, so their moment and levels are left out. Its PAW file is pslibrary's, regenerated with an added f projector that was set by agreement with VASP."], "values": {"filled_shells": {"Pr 5d": {"electrons_per_atom": 2.0, "centre_eV": -2.77, "lower_mark_eV": -7.1, "upper_mark_eV": -0.3}, "B 2p": {"electrons_per_atom": 2.4, "centre_eV": -3.42, "lower_mark_eV": -8.0, "upper_mark_eV": -1.1}, "Cl 3p": {"electrons_per_atom": 5.4, "centre_eV": -6.02, "lower_mark_eV": -6.9, "upper_mark_eV": -5.0}}, "states_at_the_fermi_level_per_eV_per_atom": 0.24, "mean_states_per_eV_per_atom_in_ranges_from_the_fermi_level": {"−1.5 to 0 eV": 0.3, "−0.3 to 0 eV": 0.36, "0 to 0.3 eV": 0.26, "0 to 1.5 eV": 0.3}, "shares_at_the_fermi_level_percent": {"Pr 5d": 76, "B 2p": 13, "Cl 3p": 4, "the rest": 7}, "states_at_the_fermi_level_per_eV_per_atom_of_its_element": {"Pr 5d": 0.5, "B 2p": 0.098, "Cl 3p": 0.026}}, "structure": {"cell": {"a": 7.79, "b": 9.173, "c": 14.366, "alpha": 81.87, "beta": 82.15, "gamma": 64.87}, "sites": [["Pr", "2i", 0.0049, 0.2816, 0.4166], ["Pr", "2i", 0.1113, 0.2949, 0.9682], ["Pr", "2i", 0.1427, 0.8403, 0.7999], ["Pr", "2i", 0.157, 0.5811, 0.2571], ["Pr", "2i", 0.3676, 0.4184, 0.7442], ["Pr", "2i", 0.3825, 0.16, 0.2001], ["Pr", "2i", 0.3816, 0.72, 0.0341], ["Pr", "2i", 0.4916, 0.7308, 0.5749], ["B", "2i", 0.0055, 0.3719, 0.2327], ["B", "2i", 0.0972, 0.5778, 0.874], ["B", "2i", 0.1114, 0.4228, 0.1262], ["B", "2i", 0.2912, 0.4623, 0.068], ["B", "2i", 0.2875, 0.538, 0.9321], ["B", "2i", 0.4916, 0.6435, 0.7475], ["B", "2i", 0.4937, 0.579, 0.8673], ["Cl", "1a", 0, 0, 0], ["Cl", "1d", 0.5, 0, 0], ["Cl", "2i", 0.1082, 0.9739, 0.6031], ["Cl", "2i", 0.1718, 0.3594, 0.5704], ["Cl", "2i", 0.2355, 0.1338, 0.7915], ["Cl", "2i", 0.2564, 0.8805, 0.2116], ["Cl", "2i", 0.3212, 0.6332, 0.432], ["Cl", "2i", 0.3838, 0.0246, 0.3971]], "relaxed_in": "r²SCAN", "starting_structure": "a measured one from the Crystallography Open Database"}, "ground_state": {"method": "r²SCAN", "program": "our DFT code", "energy_above_hull_meV_per_atom": 0, "magnetic_order_without_4f_moments": "none"}, "notes_on_the_results": {"notes": ["Within 1.5 eV of the Fermi level the density of states, per eV and atom and averaged over about 0.1 eV, is highest (0.48) at +1.30 eV. Within 1.5 eV of the Fermi level it is lowest (0.13) at −0.90 eV."]}, "run_times": {"this_property": ["Our DFT code, r²SCAN single point with density of states (44 atoms, 75 k-points, 400-point k-mesh for the density of states): 9.1 min on 16 vCPUs (AMD EPYC)."]}}